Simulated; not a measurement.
{"formula": "Rb2MnHCl6", "space_group": "I4/mmm", "property": "band gap", "method": {"name": "HSE06, without phonons or spin–orbit coupling", "program": "dft", "known_error": "In our tests on 44 magnetic insulators of 3d metals, HSE06 missed the measured gap, mostly an edge of absorption, by 0.7 eV on average, and was usually too wide."}, "notes": ["Whether the gap is direct is judged in the zone of the magnetic cell, which is twice as large as the crystal's primitive cell and folds its bands.", "The remaining notes are on the crystal's structure and ground state.", "r²SCAN+U+rVV10 can choose the wrong magnetic order, or give one to a crystal that really has none."], "structure": {"cell": {"a": 7.52, "c": 8.665}, "sites": [["Rb", "4d", 0, 0.5, 0.25], ["Mn", "2a", 0, 0, 0], ["H", "2b", 0, 0, 0.5], ["Cl", "4e", 0, 0, 0.32], ["Cl", "8h", 0.2139, 0.2139, 0]], "relaxed_in": "r²SCAN+U+rVV10 (U = 1.7 eV on Mn)", "starting_structure": "a calculated one from the Alexandria database"}, "values": {"band_gap_eV": 2.43, "gap_type": "indirect", "least_direct_gap_eV": 2.54, "sizes_of_the_largest_moments_within_atomic_spheres_μB": {"Mn": 3.73}}, "ground_state": {"method": "r²SCAN+U+rVV10", "program": "dft", "energy_above_hull_meV_per_atom": 28, "band_gap_eV": 1.43, "magnetic_order": "antiferromagnetic"}, "run_times": {"this_property": ["HSE06 single point with band energies (20 atoms, 3×3×3 k-mesh, bands at 5 k-points, spin-polarised): 40 s on 16 vCPUs (Intel Xeon)."]}}